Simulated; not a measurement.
{"formula": "CrP2O8", "space_group": "C2/c", "property": "infrared spectrum", "method": {"name": "r²SCAN+U (U = 1 eV on Cr), from the harmonic vibrations at Γ and the Born charges, with those charges from Berry phases, and with the electronic permittivity in HSE06", "program": "dft", "known_error": "In our tests of r²SCAN on 200 measured infrared and Raman lines of 41 crystals, half of the frequencies were within 1.6% and nine in ten within 7%, soft ones worst, but no intensity was compared with a measurement; none of those tests was on a magnet or was in r²SCAN+U."}, "notes": ["By symmetry, the optical modes are 15Ag + 15Bg, seen in Raman spectra alone; and 17Au + 16Bu, seen in infrared spectra alone.", "Only a few kinds of bond are examined in naming a mode's motion, so it may also stretch others.", "The lines are at their harmonic, transverse frequencies. Stability away from Γ wasn't calculated. Intensities are areas, averaged over directions and for a mole of the formula as it's written. A relative one has the largest as 100, and is null where symmetry forbids the line. Brackets give the direction of the field that is absorbed. Only the main shares of the kinetic energy are given.", "The remaining notes are on the crystal's structure and ground state.", "r²SCAN can choose the wrong magnetic order, or give one to a crystal that really has none."], "caution": "The crystal's structure or ground state is in some doubt; see the notes after the results.", "values": {"infrared_active_lines": 33, "strongest_line_cm-1": 990, "its_intensity_km_per_mol": 3880, "total_intensity_km_per_mol": 15466, "highest_polar_longitudinal_frequency_cm-1": 1269, "lines": [{"frequency_cm-1": 52, "symmetry": "Bu (⊥ b)", "relative_intensity": 0, "raman_active": false, "kinetic_energy": "O 49%, P 25%, Cr 25%", "motion": "turns P₂O₈ groups"}, {"frequency_cm-1": 56, "symmetry": "Au (∥ b)", "relative_intensity": 0, "raman_active": false, "kinetic_energy": "O 50%, Cr 25%, P 25%", "motion": "turns P₂O₈ groups"}, {"frequency_cm-1": 96, "symmetry": "Bg", "relative_intensity": null, "raman_active": true, "kinetic_energy": "O 99%", "motion": "turns P₂O₈ groups"}, {"frequency_cm-1": 135, "symmetry": "Au (∥ b)", "relative_intensity": 0, "raman_active": false, "kinetic_energy": "O 57%, Cr 29%", "motion": "bends P₂O₈ groups"}, {"frequency_cm-1": 142, "symmetry": "Ag", "relative_intensity": null, "raman_active": true, "kinetic_energy": "O 99%", "motion": "bends P₂O₈ groups"}, {"frequency_cm-1": 149, "symmetry": "Bg", "relative_intensity": null, "raman_active": true, "kinetic_energy": "O 77%, P 23%", "motion": "turns P₂O₈ groups"}, {"frequency_cm-1": 155, "symmetry": "Ag", "relative_intensity": null, "raman_active": true, "kinetic_energy": "O 78%, P 22%", "motion": "turns P₂O₈ groups"}, {"frequency_cm-1": 160, "symmetry": "Bu (⊥ b)", "relative_intensity": 0, "raman_active": false, "kinetic_energy": "O 95%", "motion": "bends P₂O₈ groups"}, {"frequency_cm-1": 166, "symmetry": "Bg", "relative_intensity": null, "raman_active": true, "kinetic_energy": "O 79%, P 21%", "motion": "shifts P₂O₈ groups"}, {"frequency_cm-1": 185, "symmetry": "Ag", "relative_intensity": null, "raman_active": true, "kinetic_energy": "O 88%"}, {"frequency_cm-1": 203, "symmetry": "Bg", "relative_intensity": null, "raman_active": true, "kinetic_energy": "O 92%"}, {"frequency_cm-1": 204, "symmetry": "Au (∥ b)", "relative_intensity": 8, "raman_active": false, "kinetic_energy": "O 89%", "motion": "bends P₂O₈ groups"}, {"frequency_cm-1": 213, "symmetry": "Bu (⊥ b)", "relative_intensity": 0, "raman_active": false, "kinetic_energy": "O 96%"}, {"frequency_cm-1": 217, "symmetry": "Au (∥ b)", "relative_intensity": 0, "raman_active": false, "kinetic_energy": "O 94%", "motion": "bends P₂O₈ groups"}, {"frequency_cm-1": 219, "symmetry": "Ag", "relative_intensity": null, "raman_active": true, "kinetic_energy": "O 94%", "motion": "bends P₂O₈ groups"}, {"frequency_cm-1": 286, "symmetry": "Bg", "relative_intensity": null, "raman_active": true, "kinetic_energy": "O 76%, P 24%"}, {"frequency_cm-1": 299, "symmetry": "Bu (⊥ b)", "relative_intensity": 0, "raman_active": false, "kinetic_energy": "O 71%, Cr 27%", "motion": "bends P₂O₈ groups"}, {"frequency_cm-1": 308, "symmetry": "Au (∥ b)", "relative_intensity": 2, "raman_active": false, "kinetic_energy": "O 72%, Cr 26%", "motion": "bends P₂O₈ groups"}, {"frequency_cm-1": 320, "symmetry": "Bu (⊥ b)", "relative_intensity": 8, "raman_active": false, "kinetic_energy": "O 61%, Cr 35%"}, {"frequency_cm-1": 320, "symmetry": "Ag", "relative_intensity": null, "raman_active": true, "kinetic_energy": "O 66%, P 34%", "motion": "bends P₂O₈ groups"}, {"frequency_cm-1": 326, "symmetry": "Au (∥ b)", "relative_intensity": 31, "raman_active": false, "kinetic_energy": "O 49%, Cr 47%"}, {"frequency_cm-1": 330, "symmetry": "Bg", "relative_intensity": null, "raman_active": true, "kinetic_energy": "O 86%", "motion": "bends P₂O₈ groups"}, {"frequency_cm-1": 354, "symmetry": "Bu (⊥ b)", "relative_intensity": 16, "raman_active": false, "kinetic_energy": "Cr 51%, O 48%"}, {"frequency_cm-1": 369, "symmetry": "Au (∥ b)", "relative_intensity": 0, "raman_active": false, "kinetic_energy": "O 70%, Cr 30%", "motion": "bends P₂O₈ groups"}, {"frequency_cm-1": 375, "symmetry": "Bu (⊥ b)", "relative_intensity": 4, "raman_active": false, "kinetic_energy": "O 88%", "motion": "bends P₂O₈ groups"}, {"frequency_cm-1": 390, "symmetry": "Ag", "relative_intensity": null, "raman_active": true, "kinetic_energy": "O 92%", "motion": "bends P₂O₈ groups"}, {"frequency_cm-1": 397, "symmetry": "Bg", "relative_intensity": null, "raman_active": true, "kinetic_energy": "O 95%", "motion": "bends P₂O₈ groups"}, {"frequency_cm-1": 398, "symmetry": "Au (∥ b)", "relative_intensity": 10, "raman_active": false, "kinetic_energy": "O 80%", "motion": "bends P₂O₈ groups"}, {"frequency_cm-1": 400, "symmetry": "Bu (⊥ b)", "relative_intensity": 2, "raman_active": false, "kinetic_energy": "O 88%", "motion": "bends P₂O₈ groups"}, {"frequency_cm-1": 432, "symmetry": "Bu (⊥ b)", "relative_intensity": 0, "raman_active": false, "kinetic_energy": "Cr 43%, O 37%, P 20%"}, {"frequency_cm-1": 434, "symmetry": "Bg", "relative_intensity": null, "raman_active": true, "kinetic_energy": "O 95%", "motion": "bends P₂O₈ groups"}, {"frequency_cm-1": 442, "symmetry": "Ag", "relative_intensity": null, "raman_active": true, "kinetic_energy": "O 94%", "motion": "bends P₂O₈ groups"}, {"frequency_cm-1": 462, "symmetry": "Bu (⊥ b)", "relative_intensity": 13, "raman_active": false, "kinetic_energy": "O 57%, P 23%, Cr 20%", "motion": "bends P₂O₈ groups"}, {"frequency_cm-1": 467, "symmetry": "Au (∥ b)", "relative_intensity": 2, "raman_active": false, "kinetic_energy": "Cr 50%, O 28%, P 23%"}, {"frequency_cm-1": 480, "symmetry": "Ag", "relative_intensity": null, "raman_active": true, "kinetic_energy": "O 72%, P 28%", "motion": "bends P₂O₈ groups"}, {"frequency_cm-1": 486, "symmetry": "Bg", "relative_intensity": null, "raman_active": true, "kinetic_energy": "O 74%, P 26%", "motion": "bends P₂O₈ groups"}, {"frequency_cm-1": 503, "symmetry": "Au (∥ b)", "relative_intensity": 0, "raman_active": false, "kinetic_energy": "O 61%, P 26%", "motion": "bends P₂O₈ groups"}, {"frequency_cm-1": 542, "symmetry": "Ag", "relative_intensity": null, "raman_active": true, "kinetic_energy": "O 52%, P 48%", "motion": "bends P₂O₈ groups"}, {"frequency_cm-1": 548, "symmetry": "Bg", "relative_intensity": null, "raman_active": true, "kinetic_energy": "O 66%, P 34%", "motion": "bends P₂O₈ groups"}, {"frequency_cm-1": 567, "symmetry": "Au (∥ b)", "relative_intensity": 6, "raman_active": false, "kinetic_energy": "O 51%, P 37%", "motion": "bends P₂O₈ groups"}, {"frequency_cm-1": 587, "symmetry": "Bu (⊥ b)", "relative_intensity": 2, "raman_active": false, "kinetic_energy": "O 59%, P 28%", "motion": "bends P₂O₈ groups"}, {"frequency_cm-1": 589, "symmetry": "Bg", "relative_intensity": null, "raman_active": true, "kinetic_energy": "O 78%, P 22%", "motion": "bends P₂O₈ groups"}, {"frequency_cm-1": 593, "symmetry": "Ag", "relative_intensity": null, "raman_active": true, "kinetic_energy": "O 75%, P 25%", "motion": "bends P₂O₈ groups"}, {"frequency_cm-1": 619, "symmetry": "Bu (⊥ b)", "relative_intensity": 9, "raman_active": false, "kinetic_energy": "O 63%, P 21%, Cr 16%", "motion": "bends P₂O₈ groups"}, {"frequency_cm-1": 643, "symmetry": "Au (∥ b)", "relative_intensity": 4, "raman_active": false, "kinetic_energy": "O 67%, Cr 17%, P 16%", "motion": "bends P₂O₈ groups"}, {"frequency_cm-1": 804, "symmetry": "Ag", "relative_intensity": null, "raman_active": true, "kinetic_energy": "O 88%", "motion": "stretches O–O"}, {"frequency_cm-1": 805, "symmetry": "Au (∥ b)", "relative_intensity": 0, "raman_active": false, "kinetic_energy": "O 89%", "motion": "stretches O–O"}, {"frequency_cm-1": 807, "symmetry": "Bu (⊥ b)", "relative_intensity": 23, "raman_active": false, "kinetic_energy": "O 65%, P 33%", "motion": "stretches P–O"}, {"frequency_cm-1": 857, "symmetry": "Bg", "relative_intensity": null, "raman_active": true, "kinetic_energy": "O 67%, P 33%", "motion": "stretches P–O"}, {"frequency_cm-1": 923, "symmetry": "Au (∥ b)", "relative_intensity": 2, "raman_active": false, "kinetic_energy": "O 87%", "motion": "stretches P–O"}, {"frequency_cm-1": 925, "symmetry": "Ag", "relative_intensity": null, "raman_active": true, "kinetic_energy": "O 86%", "motion": "stretches P–O"}, {"frequency_cm-1": 973, "symmetry": "Bg", "relative_intensity": null, "raman_active": true, "kinetic_energy": "O 66%, P 34%", "motion": "stretches P–O antisymmetrically"}, {"frequency_cm-1": 975, "symmetry": "Bu (⊥ b)", "relative_intensity": 17, "raman_active": false, "kinetic_energy": "O 69%, P 31%", "motion": "stretches P–O antisymmetrically"}, {"frequency_cm-1": 977, "symmetry": "Ag", "relative_intensity": null, "raman_active": true, "kinetic_energy": "O 65%, P 35%", "motion": "stretches P–O antisymmetrically"}, {"frequency_cm-1": 990, "symmetry": "Au (∥ b)", "relative_intensity": 100, "raman_active": false, "kinetic_energy": "O 61%, P 38%", "motion": "stretches P–O antisymmetrically"}, {"frequency_cm-1": 1056, "symmetry": "Bu (⊥ b)", "relative_intensity": 22, "raman_active": false, "kinetic_energy": "O 86%", "motion": "stretches P–O"}, {"frequency_cm-1": 1088, "symmetry": "Ag", "relative_intensity": null, "raman_active": true, "kinetic_energy": "O 76%, P 24%", "motion": "stretches P–O"}, {"frequency_cm-1": 1088, "symmetry": "Bg", "relative_intensity": null, "raman_active": true, "kinetic_energy": "O 78%, P 22%", "motion": "stretches P–O"}, {"frequency_cm-1": 1105, "symmetry": "Au (∥ b)", "relative_intensity": 16, "raman_active": false, "kinetic_energy": "O 83%, P 15%", "motion": "stretches P–O"}, {"frequency_cm-1": 1108, "symmetry": "Bu (⊥ b)", "relative_intensity": 80, "raman_active": false, "kinetic_energy": "O 60%, P 39%", "motion": "stretches P–O antisymmetrically"}, {"frequency_cm-1": 1111, "symmetry": "Au (∥ b)", "relative_intensity": 19, "raman_active": false, "kinetic_energy": "O 60%, P 40%", "motion": "stretches P–O antisymmetrically"}, {"frequency_cm-1": 1111, "symmetry": "Bg", "relative_intensity": null, "raman_active": true, "kinetic_energy": "O 71%, P 29%", "motion": "stretches P–O"}, {"frequency_cm-1": 1114, "symmetry": "Ag", "relative_intensity": null, "raman_active": true, "kinetic_energy": "O 73%, P 27%", "motion": "stretches P–O"}]}, "structure": {"cell": {"a": 8.979, "b": 4.853, "c": 13.502, "beta": 106.74}, "sites": [["Cr", "4a", 0, 0, 0], ["P", "8f", 0.1267, 0.4645, 0.3896], ["O", "8f", 0.0302, 0.2052, 0.39], ["O", "8f", 0.0868, 0.3114, 0.9551], ["O", "8f", 0.0854, 0.4318, 0.7707], ["O", "8f", 0.2028, 0.0998, 0.5876]], "relaxed_in": "r²SCAN", "starting_structure": "a calculated one from the Alexandria database"}, "ground_state": {"method": "r²SCAN", "program": "dft", "energy_above_hull_meV_per_atom": 139, "magnetic_order": "ferromagnetic", "kind_of_order_is_decided_in_this_method": false}, "notes_on_the_results": {"notes": ["In r²SCAN the gap is under 0.3 eV, so the crystal was relaxed again in r²SCAN+U, with a U of 1 eV on Cr. These results are for that crystal, and the structure that is given is the one from which it began. The new cell is the same size, and its gap on the k-mesh is 0.32 eV. In our tests HSE06's electronic permittivity was 5% below the measured one in MnO, and 7 to 25% below PBEsol+U's in four oxides.", "The Born charges, as means over directions and each element's atoms, are 5.36 for Cr, 4.89 for P and −1.89 for O. A line's dipole needn't follow from the mean Born charges, since their principal values run from 3.32 to 7.16 for Cr, from 4.03 to 5.86 for P and from −5.13 to −0.54 for O.", "The remaining notes are on the crystal's structure and ground state.", "The magnetic order is undecided, since the lowest states are too close to rank with confidence.", "Without a U, the gap in r²SCAN of a compound with moments on an open d shell can be several times too narrow."]}, "run_times": {"this_property": ["r²SCAN+U single point, 12 runs (22 atoms, spin-polarised): from 13 s (25 k-points, light settings) to 25 s (36 k-points) on 4 vCPUs (AMD EPYC), summing to 3.8 min.", "r²SCAN+U single point, 2 runs (22 atoms, spin-polarised): 16 s (192 k-points) and 18 s (162 k-points) on 16 vCPUs (AMD EPYC).", "r²SCAN+U search for the lowest filling of the orbitals, 2 runs (22 atoms, 9 k-points, spin-polarised, light settings): 12 to 23 s each on 4 vCPUs (AMD EPYC).", "r²SCAN+U relaxation (22 atoms, 72 k-points, spin-polarised, 9 steps): 23 s on 16 vCPUs (AMD EPYC).", "r²SCAN+U single point with band energies, 3 runs (22 atoms, 162 k-points, spin-polarised): from 22 s (bands at 15 k-points) to 43 s (bands at 149 k-points) on 16 vCPUs (AMD EPYC), summing to 89 s.", "r²SCAN+U finite-difference Γ-point phonons with their ground state (22 atoms, 162 k-points, spin-polarised): 16 min on 16 vCPUs (AMD EPYC).", "r²SCAN+U single point with Berry-phase polarisation, 34 runs (22 atoms, 8×8×8 k-mesh, spin-polarised): 43 s to 2.6 min each on 16 vCPUs (AMD EPYC), summing to 74 min.", "HSE06 single point (22 atoms, 36 k-points, spin-polarised): 5.8 min on 16 vCPUs (AMD EPYC).", "HSE06 DFPT permittivity and Born charges with their ground state (22 atoms, 36 k-points, further k-points of its own for the field's response, spin-polarised): 6.4 min on 32 vCPUs (AMD EPYC).", "Together these used 30 vCPU-hours."]}}